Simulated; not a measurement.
{"formula": "Mg3Pt2Ga", "space_group": "Ibam", "property": "optical response and colour of a metal", "method": {"name": "r²SCAN", "program": "dft", "known_error": "In our tests on 21 metals, its reflectance near 633 nm missed the measured one by 4 percentage points in the median, but by 19 to 28 in copper, TiN and AuAl₂, and in an earlier test by 38 in VN."}, "notes": ["The spectrum is that of independent particles, without local fields or spin–orbit coupling. The free electrons' damping isn't calculated, but taken as 0.1 eV. The transitions between bands are smeared by 0.1 eV, and their lifetimes, which would smooth peaks and dips, are left out.", "A reflectance is a flat surface's at normal incidence, and the colour is that of its mirror reflection in daylight. They and ε are means over polarisations. The film is free-standing and has that mean ε, and the sunlight is AM1.5G. The sphere is far smaller than the wavelength, and a value for a range is a mean over photon energy.", "The lowest plasmon is taken as the first energy at which ε₁ rises through zero with an ε₂ under 2, or under 5 if that zero is sharp. The strongest peak of energy loss can lie far higher. Over 8 eV ε₁ often grazes zero, so the plasmon can be many eV wide, and another zero could have counted. Its energy hasn't been tested against measurement."], "values": {"unscreened_plasma_energy_of_free_electrons_eV": 5.54, "least_unscreened_plasma_energy_over_polarisations_eV": 4.99, "polarisation_of_plasmon_and_onset": "along b", "lowest_plasmon_eV": 13.76, "interband_onset_eV": null, "reflectance_percent": {"450 nm": 66, "550 nm": 70, "633 nm": 71, "650 nm": 72}, "permittivity_at_633_nm": {"ε1": -14, "ε2": 16}, "interband_ε2": {"0.5 eV": 79, "0.75 eV": 60, "1 eV": 42, "1.25 eV": 32, "1.5 eV": 24, "2 eV": 15, "3 eV": 6.7, "5 eV": 4.5}, "plasmonic_quality_−ε1/ε2_at_633_nm": 0.87, "colour_CIELAB": {"L*": 87, "a*": -1, "b*": 4, "C*": 4}, "sunlight_absorbed_by_an_opaque_piece_percent": 27, "daylight_through_a_10_nm_film_percent": 27, "width_of_hyperbolic_range_eV": 0.0, "absorption_of_a_small_sphere_in_water_um2_per_um3": {"400 to 700 nm": 22, "700 to 1350 nm": 3.5}, "mean_interband_ε2_from_800_to_2500_nm": 45}, "structure": {"cell": {"a": 5.527, "b": 14.067, "c": 5.523}, "sites": [["Mg", "4a", 0, 0, 0.25], ["Mg", "8j", 0.2108, 0.1849, 0], ["Pt", "8j", 0.2232, 0.3779, 0], ["Ga", "4b", 0.5, 0, 0.25]], "relaxed_in": "r²SCAN", "starting_structure": "a calculated one from the Alexandria database"}, "ground_state": {"method": "r²SCAN", "program": "dft", "energy_above_hull_meV_per_atom": 103, "magnetic_order": "none"}, "notes_on_the_results": {"notes": ["The free electrons' plasma energy is 5.54 eV (5.0 along a, 6.0 along b and 5.6 along c). The plasmon is given for light polarised along b, where the crystal conducts best. With the transitions between bands, the lowest plasmon lies at 13.76 eV, where that polarisation's ε₁ rises through zero and ε₂, with the free electrons' part, is 1.2.", "For light polarised along b, the ε₂ of the transitions between bands is already over 1 at 0.3 eV, the lowest energy that is looked at, so no onset is given. A clear window, in which it stays under 1 just above the plasmon, is looked for only where the plasmon lies under 5 eV.", "At 633 nm, by axis, ε is −12 + 19i along a, −19 + 13i along b and −12 + 17i along c. Depending on the polarisation, it reflects 67% along a, 79% along b and 67% along c, a contrast of 12 points.", "The absorption of a small sphere of it in water has no strong, clear peak between 0.5 and 5 eV, but rises to 114 μm² per μm³ by 5 eV. The sphere's plasmon needs ε₁ near −3.5 and a small ε₂.", "From 7.89 eV to 8 eV, the highest that is looked at, ε₁ is negative for one polarisation and positive for another. But to count as hyperbolic it has to be larger in size than ε₂ in both, and no such range is 0.05 eV wide. Within that stretch it comes nearest at 7.99 eV, where ε is 0.06 + 2.5i along a, −0.44 + 2.6i along b and −0.45 + 2.6i along c.", "The remaining notes are on the crystal's structure and ground state.", "Another structure of this formula, one built by analogy with a form of Mg₃Pt₂Al, in space group Fd-3m, lies 95 meV per atom below the crystal."]}, "run_times": {"this_property": ["r²SCAN single point with independent-particle optics (12 atoms, 256 k-points, 165 bands, k·p interpolation between the k-points): 4.5 min on 4 vCPUs (Intel Xeon)."]}}